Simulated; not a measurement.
{"formula": "CsAtF2", "space_group": "R-3m", "property": "spin–orbit splittings at the band edges", "method": {"name": "r²SCAN with spin–orbit coupling", "program": "dft", "known_error": "In our tests on 11 semiconductors with no atom heavier than tellurium, r²SCAN's split-off energies were typically 5% under the measured ones (in Carrier and Wei, arXiv:cond-mat/0403409), while its gaps are usually too narrow, and its spin splittings have had only one test against measurement (Sakano et al., arXiv:1205.3005)."}, "notes": ["The bands, and so the gap, were made self-consistent with spin–orbit coupling, with no atom moved.", "The crystal has an inversion, which with time reversal keeps every level twofold, so no band's spins are split.", "Coordinates of k are in the reciprocal axes of the conventional cell.", "The remaining notes are on the crystal's structure and ground state.", "Nearly all the compounds of At from which the hull is built are copies of like elements' compounds, so a missing competing phase is likelier than usual.", "Spin–orbit coupling, left out unless a result names it, is strong in At. In our r²SCAN tests it raised four astatides' formation energies by 0.2 eV per At atom, lowered KAtF₄'s by as much, and narrowed the astatides' gaps by up to 0.9 eV.", "The gap of a halide in r²SCAN is typically 25 to 35% too narrow, by our tests.", "With spin–orbit coupling a gap in r²SCAN is usually too narrow, so it needn't be nearer the real one than the gap without."], "structure": {"cell": {"a": 4.901, "c": 19.593}, "sites": [["Cs", "3a", 0, 0, 0], ["At", "3b", 0, 0, 0.5], ["F", "6c", 0, 0, 0.3882]], "relaxed_in": "r²SCAN", "starting_structure": "a guess, made by putting other elements into another crystal's structure, with its cell estimated from like compounds, by learned potentials and a fit to DFT's volumes"}, "values": {"r²SCAN_gap_without_the_coupling_eV": 2.41, "r²SCAN_gap_with_the_coupling_eV": 1.84, "valence_top_at": "Γ", "conduction_bottom_at": "zone-boundary point k = (0, 0, 1.5)", "valence_spin_splitting_meV": 0, "valence_spin_splitting_coefficient_α_eV_Å": 0, "conduction_spin_splitting_meV": 0, "conduction_spin_splitting_coefficient_α_eV_Å": 0}, "ground_state": {"method": "r²SCAN", "program": "dft", "energy_above_hull_meV_per_atom": 4, "magnetic_order": "none"}, "notes_on_the_results": {"notes": ["Without the coupling, neither edge is a threefold level that lies clear of the other bands, so no split-off energy is given."]}, "run_times": {"this_property": ["r²SCAN+SOC single point with band energies (4 atoms, 108 k-points, with a search for the band edges over many further k-points): 18 s on 16 vCPUs (AMD EPYC)."]}}